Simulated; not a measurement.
{"material": "amorphous Zr₀.₆Hf₀.₄O₂ on GaP", "family": "amorphous insulators on silicon, germanium and other cubic channels", "design": {"channel": "GaP", "host": "Zr", "guest": "Hf", "share": 0.4, "nitrogen": 0}, "what": "one cell of amorphous Zr₀.₆Hf₀.₄O₂", "formula": "Hf13Zr20O66", "method": "Quenched from the melt with the learned potential PET-MAD, which also gave the vibrations, and relaxed with its cell in r²SCAN (our DFT code). The gap with vibrations is from one snapshot, so its difference from the gap at rest is noisy. A gap is at Γ. It passes over one filled level for every 20 anions, and up to as many empty ones that are spread over fewer than ten atoms. The optical permittivity is from r²SCAN in VASP.", "check_against_measurements": {"summary": "This method failed its check, against internal photoemission from one group on 12 channels and photoemission from seven groups on silicon. Between channels, a change in the insulator's conduction edge over the channel's valence edge was 0.68 eV off (root mean square), where 0.5 was allowed and predicting no change gives 0.70. A change of insulator was 0.69 eV off for electrons, against 0.64, and 0.87 for holes, against 0.92. Without silica, both were about twice as far off as predicting no change. Against internal photoemission, the conduction edges of insulators other than silica lay 0.5 eV too low on silicon, on average, and 0.5 eV too high on germanium. Barriers for holes were 0.7 eV too high on average, and Al₂O₃'s and HfO₂'s on silicon 0.9 to 2.3 eV too high. Nine of the alloy channels weren't compared, SiGe among them. The channel's gap, which the barrier for electrons subtracts, is unchecked, as are the density, the permittivity and the bonds.", "properties": {}}, "caveats": ["By our own rule, a cell is partly crystallised if its cations' strongest Bragg peak is over half a perfect crystal's. Glassy ones have 0.15 to 0.4 of it, and some lie between.", "The hybrid's gaps of these glasses can miss those of real films by about 2 eV either way. Silica's is 9.9 eV against a measured 8.9 (Afanas'ev and Stesmans, 2000)."], "quench_ps": 13.8, "partly_crystallised": false, "density_g_cm3": 6.982, "optical_permittivity_zz": 4.487, "gap_ev": {"r2scan": 4.447, "hse06": 5.57, "dielectric_dependent_pbe0": 6.076, "dielectric_dependent_pbe0_with_vibrations": 5.86}, "cations": {"Hf": {"anions_around": 6.538, "median_bond_angstrom": 2.108}, "Zr": {"anions_around": 6.85, "median_bond_angstrom": 2.142}}, "largest_force_left_ev_angstrom": 0.045, "structure_from_learned_potential": {"lattice_angstrom": [[10.729, 0.0, 0.0], [0.0, 10.729, 0.0], [0.0, 0.0, 10.729]], "sites_fractional": [["Hf", 0.5844, 0.2908, 0.3408], ["Hf", 0.5825, 0.7481, 0.6736], ["Hf", 0.1244, 0.7995, 0.9439], ["Zr", 0.076, 0.1558, 0.9581], ["Zr", 0.632, 0.9998, 0.1794], ["O", 0.7487, 0.3053, 0.6695], ["O", 0.1967, 0.1771, 0.82], ["Hf", 0.6663, 0.4577, 0.77], ["O", 0.9647, 0.7196, 0.2496], ["O", 0.2356, 0.4833, 0.1624], ["O", 0.6965, 0.642, 0.019], ["O", 0.5304, 0.185, 0.488], ["O", 0.4501, 0.118, 0.7825], ["Hf", 0.076, 0.9265, 0.6579], ["O", 0.4286, 0.6392, 0.0543], ["O", 0.2328, 0.4598, 0.8024], ["O", 0.7287, 0.0884, 0.8105], ["O", 0.4898, 0.1274, 0.2504], ["Zr", 0.2476, 0.6502, 0.6778], ["O", 0.7512, 0.4032, 0.3277], ["O", 0.9153, 0.8395, 0.547], ["O", 0.7089, 0.8855, 0.0227], ["Hf", 0.0372, 0.4332, 0.8318], ["O", 0.1344, 0.5974, 0.3826], ["Zr", 0.0315, 0.4531, 0.4881], ["O", 0.8879, 0.0785, 0.0063], ["Zr", 0.73, 0.9297, 0.4551], ["Zr", 0.6075, 0.1579, 0.6675], ["O", 0.0916, 0.5846, 0.9675], ["O", 0.3211, 0.9204, 0.2912], ["O", 0.7547, 0.8003, 0.7562], ["O", 0.5745, 0.3665, 0.1635], ["O", 0.8304, 0.3104, 0.1116], ["O", 0.1371, 0.9749, 0.0333], ["O", 0.8913, 0.5945, 0.4795], ["Zr", 0.3448, 0.2922, 0.7847], ["Zr", 0.8147, 0.751, 0.136], ["O", 0.7707, 0.0793, 0.5648], ["O", 0.9311, 0.2675, 0.8466], ["O", 0.2085, 0.91, 0.7949], ["Zr", 0.2854, 0.5324, 0.9788], ["O", 0.4074, 0.6501, 0.3375], ["O", 0.066, 0.921, 0.3429], ["O", 0.8911, 0.5597, 0.1023], ["Zr", 0.766, 0.2127, 0.9565], ["Zr", 0.0605, 0.5746, 0.1726], ["Zr", 0.1864, 0.1985, 0.5307], ["O", 0.0602, 0.5708, 0.6554], ["Zr", 0.4216, 0.0344, 0.4206], ["O", 0.5444, 0.4565, 0.4368], ["O", 0.0988, 0.3395, 0.9981], ["Hf", 0.7256, 0.4749, 0.119], ["O", 0.5312, 0.334, 0.7379], ["O", 0.0002, 0.7899, 0.7812], ["O", 0.544, 0.9685, 0.5956], ["O", 0.6981, 0.583, 0.6276], ["O", 0.2434, 0.1405, 0.3568], ["Zr", 0.1652, 0.0094, 0.2234], ["Zr", 0.1885, 0.3053, 0.2305], ["O", 0.5535, 0.6163, 0.8113], ["O", 0.6027, 0.1393, 0.0393], ["O", 0.1906, 0.3659, 0.4238], ["O", 0.2873, 0.0238, 0.5701], ["O", 0.0425, 0.1675, 0.2139], ["O", 0.5217, 0.8625, 0.8252], ["Hf", 0.8849, 0.2561, 0.2829], ["Zr", 0.3668, 0.7578, 0.2008], ["Zr", 0.905, 0.1927, 0.6584], ["O", 0.3355, 0.5307, 0.5791], ["O", 0.9402, 0.8151, 0.0041], ["O", 0.0166, 0.4101, 0.2697], ["O", 0.0571, 0.3308, 0.6504], ["O", 0.4975, 0.8657, 0.1152], ["O", 0.3843, 0.3355, 0.284], ["O", 0.971, 0.0338, 0.7831], ["O", 0.1948, 0.7399, 0.1208], ["O", 0.3907, 0.3677, 0.9649], ["O", 0.7268, 0.1511, 0.2968], ["Zr", 0.8826, 0.6688, 0.675], ["Hf", 0.6999, 0.5702, 0.4255], ["Hf", 0.3546, 0.4898, 0.4039], ["Zr", 0.4491, 0.2433, 0.0962], ["O", 0.266, 0.1775, 0.1066], ["O", 0.1585, 0.7826, 0.5642], ["O", 0.6925, 0.3948, 0.9426], ["O", 0.7798, 0.8999, 0.2673], ["O", 0.9329, 0.287, 0.4655], ["O", 0.2733, 0.6938, 0.8649], ["Hf", 0.5574, 0.7484, 0.9681], ["Hf", 0.8411, 0.9273, 0.8785], ["O", 0.6684, 0.7577, 0.495], ["Hf", 0.0333, 0.7579, 0.4187], ["O", 0.8671, 0.5212, 0.7943], ["Zr", 0.3826, 0.9516, 0.7263], ["O", 0.3981, 0.7705, 0.6395], ["O", 0.6998, 0.6329, 0.2537], ["O", 0.3275, 0.278, 0.6051], ["O", 0.0388, 0.0838, 0.5639], ["O", 0.5681, 0.9376, 0.3544]]}, "structure_after_r2scan": {"lattice_angstrom": [[10.905, -0.11, -0.017], [-0.11, 10.629, -0.106], [-0.017, -0.106, 10.675]], "sites_fractional": [["Hf", 0.6016, 0.2805, 0.3426], ["Hf", 0.5812, 0.7491, 0.6746], ["Hf", 0.1205, 0.7989, 0.9448], ["Zr", 0.0773, 0.1541, 0.95], ["Zr", 0.6307, 0.9972, 0.1789], ["O", 0.7501, 0.3044, 0.6749], ["O", 0.1983, 0.1762, 0.8124], ["Hf", 0.6677, 0.458, 0.7727], ["O", 0.9597, 0.7257, 0.2488], ["O", 0.2283, 0.4961, 0.161], ["O", 0.6901, 0.6378, 0.0229], ["O", 0.534, 0.1855, 0.4908], ["O", 0.4505, 0.1215, 0.7855], ["Hf", 0.0773, 0.9316, 0.6613], ["O", 0.4231, 0.6384, 0.0518], ["O", 0.2307, 0.4558, 0.8018], ["O", 0.7277, 0.0837, 0.812], ["O", 0.4942, 0.1294, 0.2524], ["Zr", 0.2444, 0.6566, 0.6775], ["O", 0.7582, 0.4001, 0.3331], ["O", 0.9144, 0.8426, 0.5469], ["O", 0.7084, 0.8836, 0.0219], ["Hf", 0.0359, 0.4387, 0.8273], ["O", 0.1186, 0.6031, 0.3781], ["Zr", 0.0346, 0.4561, 0.485], ["O", 0.8887, 0.0805, 0.0062], ["Zr", 0.7289, 0.9286, 0.4537], ["Zr", 0.6096, 0.1559, 0.6705], ["O", 0.0876, 0.5854, 0.9665], ["O", 0.3256, 0.9176, 0.2903], ["O", 0.7522, 0.8006, 0.7568], ["O", 0.5779, 0.3631, 0.1729], ["O", 0.8286, 0.309, 0.1141], ["O", 0.1315, 0.9776, 0.0266], ["O", 0.8901, 0.5915, 0.4841], ["Zr", 0.3473, 0.2934, 0.7811], ["Zr", 0.8127, 0.7506, 0.1346], ["O", 0.7717, 0.0801, 0.565], ["O", 0.9337, 0.2723, 0.8468], ["O", 0.2094, 0.9069, 0.7943], ["Zr", 0.28, 0.5293, 0.9778], ["O", 0.4022, 0.639, 0.3394], ["O", 0.0745, 0.9271, 0.343], ["O", 0.8879, 0.5588, 0.1017], ["Zr", 0.7666, 0.211, 0.957], ["Zr", 0.0547, 0.5784, 0.1748], ["Zr", 0.1893, 0.1992, 0.5245], ["O", 0.0578, 0.5739, 0.6617], ["Zr", 0.4212, 0.035, 0.4209], ["O", 0.5493, 0.4487, 0.4383], ["O", 0.1065, 0.3371, 0.0036], ["Hf", 0.7253, 0.4727, 0.1217], ["O", 0.5322, 0.3358, 0.735], ["O", 0.9947, 0.7974, 0.7826], ["O", 0.5444, 0.9681, 0.6018], ["O", 0.6978, 0.5824, 0.6288], ["O", 0.2532, 0.1375, 0.3559], ["Zr", 0.1742, 0.0078, 0.2185], ["Zr", 0.1879, 0.3106, 0.215], ["O", 0.5537, 0.6157, 0.8106], ["O", 0.6061, 0.1386, 0.043], ["O", 0.1901, 0.3664, 0.4155], ["O", 0.2913, 0.0264, 0.572], ["O", 0.0484, 0.1645, 0.2163], ["O", 0.5175, 0.8619, 0.8293], ["Hf", 0.8936, 0.2526, 0.2794], ["Zr", 0.3639, 0.7491, 0.2037], ["Zr", 0.907, 0.1961, 0.6552], ["O", 0.3209, 0.5326, 0.5757], ["O", 0.9374, 0.8142, 0.005], ["O", 0.0147, 0.4094, 0.2661], ["O", 0.0574, 0.3344, 0.6482], ["O", 0.4985, 0.8595, 0.1211], ["O", 0.3739, 0.3386, 0.2639], ["O", 0.9709, 0.0393, 0.7839], ["O", 0.1916, 0.7512, 0.1242], ["O", 0.3896, 0.3668, 0.966], ["O", 0.7338, 0.1462, 0.2982], ["Zr", 0.8803, 0.6698, 0.6756], ["Hf", 0.7045, 0.5658, 0.4282], ["Hf", 0.3669, 0.4751, 0.4084], ["Zr", 0.4492, 0.2427, 0.0975], ["O", 0.2685, 0.1705, 0.1033], ["O", 0.1543, 0.7857, 0.5646], ["O", 0.6908, 0.3909, 0.9442], ["O", 0.7768, 0.899, 0.2669], ["O", 0.9331, 0.2872, 0.4644], ["O", 0.2679, 0.6934, 0.8677], ["Hf", 0.5561, 0.7464, 0.9694], ["Hf", 0.8428, 0.9271, 0.8797], ["O", 0.6657, 0.7564, 0.4962], ["Hf", 0.0302, 0.7666, 0.4171], ["O", 0.8661, 0.5238, 0.7954], ["Zr", 0.3832, 0.9518, 0.7279], ["O", 0.3981, 0.7699, 0.6402], ["O", 0.7027, 0.6296, 0.2574], ["O", 0.3295, 0.2852, 0.5983], ["O", 0.0426, 0.0864, 0.5646], ["O", 0.5691, 0.9405, 0.3572]]}, "run_times": ["r²SCAN and HSE06 on the channel's crystal in our DFT code (8 atoms): 15 s on 16 vCPUs (AMD EPYC).", "melt, quench and vibrations of the glass with PET-MAD, 6 runs (99 atoms): 1,718 to 1,877 s each on 4 vCPUs (AMD EPYC).", "r²SCAN relaxation of the glass in our DFT code, 6 runs (99 atoms): 141 to 843 s each on 16 vCPUs (AMD EPYC, Intel Xeon).", "levels of the glass in our DFT code, once with HSE06 and twice with dielectric-dependent PBE0, 6 runs (99 atoms): 269 to 452 s each on 16 vCPUs (AMD EPYC).", "melt and quench of the insulator on the channel with PET-MAD, 10 runs (220 atoms): 642 to 1,605 s each on 16 vCPUs (AMD EPYC, Intel Xeon).", "r²SCAN relaxation of the stack in our DFT code, 10 runs (220 atoms): 181 to 743 s each on 16 vCPUs (AMD EPYC, Intel Xeon)."]}